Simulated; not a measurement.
{"series": "A molecule breaks one of a surface atom's bonds (the etchant: H₂O; the proton's relay: NH₃; the atom's end groups: (OH); the atom's bonds to the solid: 3; the kind of bond: one to the solid)", "what_changes": "the surface and its site, and where an atom has unlike bonds the one that breaks", "about": "These values are gathered from the members' own records, and the series may have further members that aren't given here. A pair of members is compared in the methods that have both. The methods disagree on it if two put it in opposite orders, each by more than any stated margin, and it's otherwise too close to tell if one is within that margin. Signs are counted likewise. A percentage is null where the mean size is within the margin. Agreement between methods doesn't show that they're right.", "quantities": [{"quantity": "the barrier from the lowest earlier minimum on the surface to the saddle, in eV", "methods_and_checks": [{"for": ["Ge(100)-(2×1), with one H on each dimer atom; site 1; (*Ge)₂(*GeH)Ge(OH); bond to *Ge (a back bond)", "Ge(100)-(2×1), with one H on each dimer atom; site 1; (*Ge)₂(*GeH)Ge(OH); bond to *GeH (a dimer bond)", "Ge(110), with one H on each top Ge atom; site 1; (*Ge)(*GeH)₂Ge(OH); bond to *Ge (a back bond)", "Ge(110), with one H on each top Ge atom; site 1; (*Ge)(*GeH)₂Ge(OH); bond to *GeH (a chain bond)", "Ge(111), with one H on each top Ge atom; site 1; (*Ge)₃Ge(OH); bond to *Ge (a back bond)", "Si(100)-(2×1), with one H on each dimer atom; site 1; (*Si)₂(*SiH)Si(OH); bond to *Si (a back bond)", "Si(110), with one H on each top Si atom; site 1; (*Si)(*SiH)₂Si(OH); bond to *Si (a back bond)", "Si(110), with one H on each top Si atom; site 1; (*Si)(*SiH)₂Si(OH); bond to *SiH (a chain bond)", "Si(111), with one H on each top Si atom; site 1; (*Si)₃Si(OH); bond to *Si (a back bond)", "amorphous SiO₂ with 4.1 OH per nm²; site 1; (*O)₃Si(OH); bond to *O (a back bond)", "α-cristobalite SiO₂(101) with 4.9 single silanols per nm²; site 1; (*O)₃Si(OH); bond to *O (a back bond)", "β-Si₃N₄(0001) with 6.0 NH₂ and 6.0 NH per nm²; site 1; (*N)₂(*NH)Si(OH); bond to *N (a back bond)"], "about": "Plane-wave PAW DFT on slabs in VASP 6.6.1, with no zero-point terms. A learned potential proposed the structures, r²SCAN+rVV10 converged them, and any other method is a single point on those. Where 17 saddles from the same search were set against experiments, mostly for small molecules on silicon and metals, r²SCAN+rVV10's energy from the gas was off by 0.38 eV on average (70% of their mean size), and too low in 16. Against seven measured activation energies of eliminations from silanes, halodisilanes and germanes in the gas, r²SCAN+rVV10 with zero-point terms was off by 0.18 eV on average (8%), and missed our mark on the changes between like reactions (0.28 eV off, or about 100% of their mean size). On those molecules ωB97M-V (7%) and CCSD(T) (5%) met our marks. The highest step of one atom's removal didn't predict the measured activation energies of eight whole etches of Si and SiO₂, and missed our mark. Three of those, all by halogens or their atoms, had a stage for which no path to a stable product was found, and the other five were off by 0.8 eV on average (about 80%). These checks, and any counts of repeated searches, are from calculations in our DFT code, another code. The quickest 26 of 28 steps that were searched afresh in both codes had the same sort of outcome, though in one a search found only a part of the path. Their r²SCAN+rVV10 barriers and other energies differed by a mean 0.018 eV (under 2%), and by at most 0.05 eV but for two reaction energies (0.13 and 0.28 eV), whose searches probably found different products. The other 2 weren't compared. RPBE has no dispersion term, so can put a state that dispersion binds, as it does a large adsorbed molecule, far too high. The methods' agreement is therefore also counted without it. A value “on a cluster” is a hybrid's on the slab, corrected to the named method on a cluster that is cut from it, and so isn't independent of that hybrid's."}, {"for": ["β-Si₃N₄(0001) with 6.0 NH₂ and 6.0 NH per nm²; site 1; (*N)₂(*NH)Si(OH); bond to *NH (a back bond)"], "about": "Plane-wave PAW DFT on slabs in VASP 6.6.1, with no zero-point terms. A learned potential proposed the structures, r²SCAN+rVV10 converged them, and any other method is a single point on those. Where 17 saddles from the same search were set against experiments, mostly for small molecules on silicon and metals, r²SCAN+rVV10's energy from the gas was off by 0.38 eV on average (70% of their mean size), and too low in 16. Against seven measured activation energies of eliminations from silanes, halodisilanes and germanes in the gas, r²SCAN+rVV10 with zero-point terms was off by 0.18 eV on average (8%), and missed our mark on the changes between like reactions (0.28 eV off, or about 100% of their mean size). On those molecules ωB97M-V (7%) and CCSD(T) (5%) met our marks. The highest step of one atom's removal didn't predict the measured activation energies of eight whole etches of Si and SiO₂, and missed our mark. Three of those, all by halogens or their atoms, had a stage for which no path to a stable product was found, and the other five were off by 0.8 eV on average (about 80%). These checks, and any counts of repeated searches, are from calculations in our DFT code, another code. The quickest 26 of 28 steps that were searched afresh in both codes had the same sort of outcome, though in one a search found only a part of the path. Their r²SCAN+rVV10 barriers and other energies differed by a mean 0.018 eV (under 2%), and by at most 0.05 eV but for two reaction energies (0.13 and 0.28 eV), whose searches probably found different products. The other 2 weren't compared. RPBE has no dispersion term, so can put a state that dispersion binds, as it does a large adsorbed molecule, far too high. The methods' agreement is therefore also counted without it."}], "members": [{"member": "Ge(100)-(2×1), with one H on each dimer atom; site 1; (*Ge)₂(*GeH)Ge(OH); bond to *Ge (a back bond)", "note": "Its own record lists a doubt.", "r²SCAN+rVV10": 1.77, "HSE06-D3(BJ)": 1.97, "rev-vdW-DF2": 1.72, "RPBE": 1.98, "ωB97M-V on a cluster": 1.99}, {"member": "Ge(100)-(2×1), with one H on each dimer atom; site 1; (*Ge)₂(*GeH)Ge(OH); bond to *GeH (a dimer bond)", "note": "Only a part of the step has a saddle."}, {"member": "Ge(110), with one H on each top Ge atom; site 1; (*Ge)(*GeH)₂Ge(OH); bond to *Ge (a back bond)", "note": "Only a later part of the step has a saddle."}, {"member": "Ge(110), with one H on each top Ge atom; site 1; (*Ge)(*GeH)₂Ge(OH); bond to *GeH (a chain bond)", "r²SCAN+rVV10": 1.96, "HSE06-D3(BJ)": 2.13, "rev-vdW-DF2": 1.94, "RPBE": 2.42, "ωB97M-V on a cluster": 2.16}, {"member": "Ge(111), with one H on each top Ge atom; site 1; (*Ge)₃Ge(OH); bond to *Ge (a back bond)", "r²SCAN+rVV10": 2.44, "HSE06-D3(BJ)": 2.68, "rev-vdW-DF2": 2.4, "RPBE": 2.99, "ωB97M-V on a cluster": 2.71}, {"member": "Si(100)-(2×1), with one H on each dimer atom; site 1; (*Si)₂(*SiH)Si(OH); bond to *Si (a back bond)", "note": "Only a later part of the step has a saddle."}, {"member": "Si(110), with one H on each top Si atom; site 1; (*Si)(*SiH)₂Si(OH); bond to *Si (a back bond)", "note": "Only a later part of the step has a saddle."}, {"member": "Si(110), with one H on each top Si atom; site 1; (*Si)(*SiH)₂Si(OH); bond to *SiH (a chain bond)", "r²SCAN+rVV10": 2.21, "CCSD(T) on a cluster": 2.54, "HSE06-D3(BJ)": 2.45, "rev-vdW-DF2": 2.14, "RPBE": 2.61, "ωB97M-V on a cluster": 2.44}, {"member": "Si(111), with one H on each top Si atom; site 1; (*Si)₃Si(OH); bond to *Si (a back bond)", "note": "Only a part of the step has a saddle."}, {"member": "amorphous SiO₂ with 4.1 OH per nm²; site 1; (*O)₃Si(OH); bond to *O (a back bond)", "note": "Only a part of the step has a saddle."}, {"member": "α-cristobalite SiO₂(101) with 4.9 single silanols per nm²; site 1; (*O)₃Si(OH); bond to *O (a back bond)", "r²SCAN+rVV10": 1.02, "CCSD(T) on a cluster": 1.22, "HSE06-D3(BJ)": 1.12, "rev-vdW-DF2": 1.04, "RPBE": 1.48, "ωB97M-V on a cluster": 1.14}, {"member": "β-Si₃N₄(0001) with 6.0 NH₂ and 6.0 NH per nm²; site 1; (*N)₂(*NH)Si(OH); bond to *N (a back bond)", "note": "Its own record lists a doubt.", "r²SCAN+rVV10": 2.28, "CCSD(T) on a cluster": 2.47, "HSE06-D3(BJ)": 2.39, "rev-vdW-DF2": 2.27, "RPBE": 2.69, "ωB97M-V on a cluster": 2.42}, {"member": "β-Si₃N₄(0001) with 6.0 NH₂ and 6.0 NH per nm²; site 1; (*N)₂(*NH)Si(OH); bond to *NH (a back bond)", "note": "Its own record lists a doubt. The bond may stay as a dative one, so this is an addition across it. A proton is held on the way by the surface's own N, so the surface helps this path as a base or a relay would. The relay gives its proton to a neighbouring NH₂, which delivers one without the relay. The two intermediates are alike but for the numbering of that group's H atoms. ", "r²SCAN+rVV10": 1.92, "HSE06-D3(BJ)": 2.08, "rev-vdW-DF2": 1.85, "RPBE": 2.36}], "agreement": {"margin": 0.03, "all methods but RPBE and ωB97M-V on a cluster and CCSD(T) on a cluster": {"on_each_member's_sign": {"agree": 7, "disagree": 0}, "on_each_pair's_order": {"agree": 20, "disagree": 1}}, "all methods": {"on_each_member's_sign": {"agree": 7, "disagree": 0}, "on_each_pair's_order": {"agree": 20, "disagree": 1}}, "HSE06-D3(BJ) against r²SCAN+rVV10": {"on_each_member's_sign": {"agree": 7, "disagree": 0}, "on_each_pair's_order": {"agree": 20, "disagree": 1}, "mean_difference": 0.174, "mean_absolute_difference_as_percent_of_the_mean_size": 9.0, "mean_absolute_difference_in_changes_between_members_as_percent_of_their_mean_size": 12.9}, "rev-vdW-DF2 against r²SCAN+rVV10": {"on_each_member's_sign": {"agree": 7, "disagree": 0}, "on_each_pair's_order": {"agree": 21, "disagree": 0}, "mean_difference": -0.0343, "mean_absolute_difference_as_percent_of_the_mean_size": 2.1, "mean_absolute_difference_in_changes_between_members_as_percent_of_their_mean_size": 7.5}, "RPBE against r²SCAN+rVV10": {"on_each_member's_sign": {"agree": 7, "disagree": 0}, "on_each_pair's_order": {"agree": 21, "disagree": 0}, "mean_difference": 0.419, "mean_absolute_difference_as_percent_of_the_mean_size": 21.5, "mean_absolute_difference_in_changes_between_members_as_percent_of_their_mean_size": 21.4}, "ωB97M-V on a cluster against r²SCAN+rVV10": {"on_each_member's_sign": {"agree": 6, "disagree": 0}, "on_each_pair's_order": {"agree": 14, "disagree": 0, "too_close_to_tell": 1}, "mean_difference": 0.197, "mean_absolute_difference_as_percent_of_the_mean_size": 10.1, "mean_absolute_difference_in_changes_between_members_as_percent_of_their_mean_size": 11.7}, "CCSD(T) on a cluster against r²SCAN+rVV10": {"on_each_member's_sign": {"agree": 3, "disagree": 0}, "on_each_pair's_order": {"agree": 2, "disagree": 1}, "mean_difference": 0.24, "mean_absolute_difference_as_percent_of_the_mean_size": 13.1, "mean_absolute_difference_in_changes_between_members_as_percent_of_their_mean_size": 11.1}}}, {"quantity": "the largest rise on the whole way from the reactants to the products, any desorption included, in eV", "methods_and_checks": [{"for": ["Ge(100)-(2×1), with one H on each dimer atom; site 1; (*Ge)₂(*GeH)Ge(OH); bond to *Ge (a back bond)", "Ge(100)-(2×1), with one H on each dimer atom; site 1; (*Ge)₂(*GeH)Ge(OH); bond to *GeH (a dimer bond)", "Ge(110), with one H on each top Ge atom; site 1; (*Ge)(*GeH)₂Ge(OH); bond to *Ge (a back bond)", "Ge(110), with one H on each top Ge atom; site 1; (*Ge)(*GeH)₂Ge(OH); bond to *GeH (a chain bond)", "Ge(111), with one H on each top Ge atom; site 1; (*Ge)₃Ge(OH); bond to *Ge (a back bond)", "Si(100)-(2×1), with one H on each dimer atom; site 1; (*Si)₂(*SiH)Si(OH); bond to *Si (a back bond)", "Si(110), with one H on each top Si atom; site 1; (*Si)(*SiH)₂Si(OH); bond to *Si (a back bond)", "Si(110), with one H on each top Si atom; site 1; (*Si)(*SiH)₂Si(OH); bond to *SiH (a chain bond)", "Si(111), with one H on each top Si atom; site 1; (*Si)₃Si(OH); bond to *Si (a back bond)", "amorphous SiO₂ with 4.1 OH per nm²; site 1; (*O)₃Si(OH); bond to *O (a back bond)", "α-cristobalite SiO₂(101) with 4.9 single silanols per nm²; site 1; (*O)₃Si(OH); bond to *O (a back bond)", "β-Si₃N₄(0001) with 6.0 NH₂ and 6.0 NH per nm²; site 1; (*N)₂(*NH)Si(OH); bond to *N (a back bond)"], "about": "Plane-wave PAW DFT on slabs in VASP 6.6.1, with no zero-point terms. A learned potential proposed the structures, r²SCAN+rVV10 converged them, and any other method is a single point on those. Where 17 saddles from the same search were set against experiments, mostly for small molecules on silicon and metals, r²SCAN+rVV10's energy from the gas was off by 0.38 eV on average (70% of their mean size), and too low in 16. Against seven measured activation energies of eliminations from silanes, halodisilanes and germanes in the gas, r²SCAN+rVV10 with zero-point terms was off by 0.18 eV on average (8%), and missed our mark on the changes between like reactions (0.28 eV off, or about 100% of their mean size). On those molecules ωB97M-V (7%) and CCSD(T) (5%) met our marks. The highest step of one atom's removal didn't predict the measured activation energies of eight whole etches of Si and SiO₂, and missed our mark. Three of those, all by halogens or their atoms, had a stage for which no path to a stable product was found, and the other five were off by 0.8 eV on average (about 80%). These checks, and any counts of repeated searches, are from calculations in our DFT code, another code. The quickest 26 of 28 steps that were searched afresh in both codes had the same sort of outcome, though in one a search found only a part of the path. Their r²SCAN+rVV10 barriers and other energies differed by a mean 0.018 eV (under 2%), and by at most 0.05 eV but for two reaction energies (0.13 and 0.28 eV), whose searches probably found different products. The other 2 weren't compared. RPBE has no dispersion term, so can put a state that dispersion binds, as it does a large adsorbed molecule, far too high. The methods' agreement is therefore also counted without it. A value “on a cluster” is a hybrid's on the slab, corrected to the named method on a cluster that is cut from it, and so isn't independent of that hybrid's."}, {"for": ["β-Si₃N₄(0001) with 6.0 NH₂ and 6.0 NH per nm²; site 1; (*N)₂(*NH)Si(OH); bond to *NH (a back bond)"], "about": "Plane-wave PAW DFT on slabs in VASP 6.6.1, with no zero-point terms. A learned potential proposed the structures, r²SCAN+rVV10 converged them, and any other method is a single point on those. Where 17 saddles from the same search were set against experiments, mostly for small molecules on silicon and metals, r²SCAN+rVV10's energy from the gas was off by 0.38 eV on average (70% of their mean size), and too low in 16. Against seven measured activation energies of eliminations from silanes, halodisilanes and germanes in the gas, r²SCAN+rVV10 with zero-point terms was off by 0.18 eV on average (8%), and missed our mark on the changes between like reactions (0.28 eV off, or about 100% of their mean size). On those molecules ωB97M-V (7%) and CCSD(T) (5%) met our marks. The highest step of one atom's removal didn't predict the measured activation energies of eight whole etches of Si and SiO₂, and missed our mark. Three of those, all by halogens or their atoms, had a stage for which no path to a stable product was found, and the other five were off by 0.8 eV on average (about 80%). These checks, and any counts of repeated searches, are from calculations in our DFT code, another code. The quickest 26 of 28 steps that were searched afresh in both codes had the same sort of outcome, though in one a search found only a part of the path. Their r²SCAN+rVV10 barriers and other energies differed by a mean 0.018 eV (under 2%), and by at most 0.05 eV but for two reaction energies (0.13 and 0.28 eV), whose searches probably found different products. The other 2 weren't compared. RPBE has no dispersion term, so can put a state that dispersion binds, as it does a large adsorbed molecule, far too high. The methods' agreement is therefore also counted without it."}], "members": [{"member": "Ge(100)-(2×1), with one H on each dimer atom; site 1; (*Ge)₂(*GeH)Ge(OH); bond to *Ge (a back bond)", "note": "Its own record lists a doubt.", "r²SCAN+rVV10": 1.77, "HSE06-D3(BJ)": 1.97, "rev-vdW-DF2": 1.72, "RPBE": 1.98, "ωB97M-V on a cluster": 1.99}, {"member": "Ge(100)-(2×1), with one H on each dimer atom; site 1; (*Ge)₂(*GeH)Ge(OH); bond to *GeH (a dimer bond)", "note": "Only a part of the step has a saddle."}, {"member": "Ge(110), with one H on each top Ge atom; site 1; (*Ge)(*GeH)₂Ge(OH); bond to *Ge (a back bond)", "note": "Only a later part of the step has a saddle."}, {"member": "Ge(110), with one H on each top Ge atom; site 1; (*Ge)(*GeH)₂Ge(OH); bond to *GeH (a chain bond)", "r²SCAN+rVV10": 1.96, "HSE06-D3(BJ)": 2.13, "rev-vdW-DF2": 1.94, "RPBE": 2.42, "ωB97M-V on a cluster": 2.16}, {"member": "Ge(111), with one H on each top Ge atom; site 1; (*Ge)₃Ge(OH); bond to *Ge (a back bond)", "r²SCAN+rVV10": 2.44, "HSE06-D3(BJ)": 2.68, "rev-vdW-DF2": 2.4, "RPBE": 2.99, "ωB97M-V on a cluster": 2.71}, {"member": "Si(100)-(2×1), with one H on each dimer atom; site 1; (*Si)₂(*SiH)Si(OH); bond to *Si (a back bond)", "note": "Only a later part of the step has a saddle."}, {"member": "Si(110), with one H on each top Si atom; site 1; (*Si)(*SiH)₂Si(OH); bond to *Si (a back bond)", "note": "Only a later part of the step has a saddle."}, {"member": "Si(110), with one H on each top Si atom; site 1; (*Si)(*SiH)₂Si(OH); bond to *SiH (a chain bond)", "r²SCAN+rVV10": 2.21, "CCSD(T) on a cluster": 2.54, "HSE06-D3(BJ)": 2.45, "rev-vdW-DF2": 2.14, "RPBE": 2.61, "ωB97M-V on a cluster": 2.44}, {"member": "Si(111), with one H on each top Si atom; site 1; (*Si)₃Si(OH); bond to *Si (a back bond)", "note": "Only a part of the step has a saddle."}, {"member": "amorphous SiO₂ with 4.1 OH per nm²; site 1; (*O)₃Si(OH); bond to *O (a back bond)", "note": "Its own record lists a doubt. It includes the relay's own desorption. In r²SCAN+rVV10 its surface after the step lies 1.40 eV above the lowest product found, so a better way to the gas may need up to that much less.", "r²SCAN+rVV10": 1.69, "CCSD(T) on a cluster": 1.74, "HSE06-D3(BJ)": 1.79, "rev-vdW-DF2": 1.75, "RPBE": 1.65, "ωB97M-V on a cluster": 1.72}, {"member": "α-cristobalite SiO₂(101) with 4.9 single silanols per nm²; site 1; (*O)₃Si(OH); bond to *O (a back bond)", "note": "It includes the relay's own desorption. In r²SCAN+rVV10 its surface after the step lies 0.27 eV above the lowest product found, so a better way to the gas may need up to that much less.", "r²SCAN+rVV10": 1.47, "CCSD(T) on a cluster": 1.48, "HSE06-D3(BJ)": 1.49, "rev-vdW-DF2": 1.52, "RPBE": 1.49, "ωB97M-V on a cluster": 1.47}, {"member": "β-Si₃N₄(0001) with 6.0 NH₂ and 6.0 NH per nm²; site 1; (*N)₂(*NH)Si(OH); bond to *N (a back bond)", "note": "Its own record lists a doubt.", "r²SCAN+rVV10": 2.28, "CCSD(T) on a cluster": 2.47, "HSE06-D3(BJ)": 2.39, "rev-vdW-DF2": 2.27, "RPBE": 2.69, "ωB97M-V on a cluster": 2.42}, {"member": "β-Si₃N₄(0001) with 6.0 NH₂ and 6.0 NH per nm²; site 1; (*N)₂(*NH)Si(OH); bond to *NH (a back bond)", "note": "Its own record lists a doubt. The bond may stay as a dative one, so this is an addition across it. It includes the relay's own desorption. In r²SCAN+rVV10 its surface after the step lies 0.20 eV above the lowest product found, so a better way to the gas may need up to that much less. A proton is held on the way by the surface's own N, so the surface helps this path as a base or a relay would. The relay gives its proton to a neighbouring NH₂, which delivers one without the relay. The two intermediates are alike but for the numbering of that group's H atoms. ", "r²SCAN+rVV10": 2.12, "HSE06-D3(BJ)": 2.18, "rev-vdW-DF2": 2.04, "RPBE": 2.36}], "agreement": {"margin": 0.03, "all methods but RPBE and ωB97M-V on a cluster and CCSD(T) on a cluster": {"on_each_member's_sign": {"agree": 8, "disagree": 0}, "on_each_pair's_order": {"agree": 26, "disagree": 1, "too_close_to_tell": 1}}, "all methods": {"on_each_member's_sign": {"agree": 8, "disagree": 0}, "on_each_pair's_order": {"agree": 25, "disagree": 2, "too_close_to_tell": 1}}, "HSE06-D3(BJ) against r²SCAN+rVV10": {"on_each_member's_sign": {"agree": 8, "disagree": 0}, "on_each_pair's_order": {"agree": 27, "disagree": 1}, "mean_difference": 0.143, "mean_absolute_difference_as_percent_of_the_mean_size": 7.2, "mean_absolute_difference_in_changes_between_members_as_percent_of_their_mean_size": 25.0}, "rev-vdW-DF2 against r²SCAN+rVV10": {"on_each_member's_sign": {"agree": 8, "disagree": 0}, "on_each_pair's_order": {"agree": 27, "disagree": 0, "too_close_to_tell": 1}, "mean_difference": -0.02, "mean_absolute_difference_as_percent_of_the_mean_size": 2.4, "mean_absolute_difference_in_changes_between_members_as_percent_of_their_mean_size": 15.3}, "RPBE against r²SCAN+rVV10": {"on_each_member's_sign": {"agree": 8, "disagree": 0}, "on_each_pair's_order": {"agree": 27, "disagree": 1}, "mean_difference": 0.281, "mean_absolute_difference_as_percent_of_the_mean_size": 14.6, "mean_absolute_difference_in_changes_between_members_as_percent_of_their_mean_size": 63.2}, "ωB97M-V on a cluster against r²SCAN+rVV10": {"on_each_member's_sign": {"agree": 7, "disagree": 0}, "on_each_pair's_order": {"agree": 20, "disagree": 0, "too_close_to_tell": 1}, "mean_difference": 0.156, "mean_absolute_difference_as_percent_of_the_mean_size": 7.9, "mean_absolute_difference_in_changes_between_members_as_percent_of_their_mean_size": 28.5}, "CCSD(T) on a cluster against r²SCAN+rVV10": {"on_each_member's_sign": {"agree": 4, "disagree": 0}, "on_each_pair's_order": {"agree": 5, "disagree": 1}, "mean_difference": 0.145, "mean_absolute_difference_as_percent_of_the_mean_size": 7.6, "mean_absolute_difference_in_changes_between_members_as_percent_of_their_mean_size": 37.3}}}, {"quantity": "the saddle's energy from the gas, in eV", "methods_and_checks": [{"for": ["Ge(100)-(2×1), with one H on each dimer atom; site 1; (*Ge)₂(*GeH)Ge(OH); bond to *Ge (a back bond)", "Ge(100)-(2×1), with one H on each dimer atom; site 1; (*Ge)₂(*GeH)Ge(OH); bond to *GeH (a dimer bond)", "Ge(110), with one H on each top Ge atom; site 1; (*Ge)(*GeH)₂Ge(OH); bond to *Ge (a back bond)", "Ge(110), with one H on each top Ge atom; site 1; (*Ge)(*GeH)₂Ge(OH); bond to *GeH (a chain bond)", "Ge(111), with one H on each top Ge atom; site 1; (*Ge)₃Ge(OH); bond to *Ge (a back bond)", "Si(100)-(2×1), with one H on each dimer atom; site 1; (*Si)₂(*SiH)Si(OH); bond to *Si (a back bond)", "Si(110), with one H on each top Si atom; site 1; (*Si)(*SiH)₂Si(OH); bond to *Si (a back bond)", "Si(110), with one H on each top Si atom; site 1; (*Si)(*SiH)₂Si(OH); bond to *SiH (a chain bond)", "Si(111), with one H on each top Si atom; site 1; (*Si)₃Si(OH); bond to *Si (a back bond)", "amorphous SiO₂ with 4.1 OH per nm²; site 1; (*O)₃Si(OH); bond to *O (a back bond)", "α-cristobalite SiO₂(101) with 4.9 single silanols per nm²; site 1; (*O)₃Si(OH); bond to *O (a back bond)", "β-Si₃N₄(0001) with 6.0 NH₂ and 6.0 NH per nm²; site 1; (*N)₂(*NH)Si(OH); bond to *N (a back bond)"], "about": "Plane-wave PAW DFT on slabs in VASP 6.6.1, with no zero-point terms. A learned potential proposed the structures, r²SCAN+rVV10 converged them, and any other method is a single point on those. Where 17 saddles from the same search were set against experiments, mostly for small molecules on silicon and metals, r²SCAN+rVV10's energy from the gas was off by 0.38 eV on average (70% of their mean size), and too low in 16. Against seven measured activation energies of eliminations from silanes, halodisilanes and germanes in the gas, r²SCAN+rVV10 with zero-point terms was off by 0.18 eV on average (8%), and missed our mark on the changes between like reactions (0.28 eV off, or about 100% of their mean size). On those molecules ωB97M-V (7%) and CCSD(T) (5%) met our marks. The highest step of one atom's removal didn't predict the measured activation energies of eight whole etches of Si and SiO₂, and missed our mark. Three of those, all by halogens or their atoms, had a stage for which no path to a stable product was found, and the other five were off by 0.8 eV on average (about 80%). These checks, and any counts of repeated searches, are from calculations in our DFT code, another code. The quickest 26 of 28 steps that were searched afresh in both codes had the same sort of outcome, though in one a search found only a part of the path. Their r²SCAN+rVV10 barriers and other energies differed by a mean 0.018 eV (under 2%), and by at most 0.05 eV but for two reaction energies (0.13 and 0.28 eV), whose searches probably found different products. The other 2 weren't compared. RPBE has no dispersion term, so can put a state that dispersion binds, as it does a large adsorbed molecule, far too high. The methods' agreement is therefore also counted without it. A value “on a cluster” is a hybrid's on the slab, corrected to the named method on a cluster that is cut from it, and so isn't independent of that hybrid's."}, {"for": ["β-Si₃N₄(0001) with 6.0 NH₂ and 6.0 NH per nm²; site 1; (*N)₂(*NH)Si(OH); bond to *NH (a back bond)"], "about": "Plane-wave PAW DFT on slabs in VASP 6.6.1, with no zero-point terms. A learned potential proposed the structures, r²SCAN+rVV10 converged them, and any other method is a single point on those. Where 17 saddles from the same search were set against experiments, mostly for small molecules on silicon and metals, r²SCAN+rVV10's energy from the gas was off by 0.38 eV on average (70% of their mean size), and too low in 16. Against seven measured activation energies of eliminations from silanes, halodisilanes and germanes in the gas, r²SCAN+rVV10 with zero-point terms was off by 0.18 eV on average (8%), and missed our mark on the changes between like reactions (0.28 eV off, or about 100% of their mean size). On those molecules ωB97M-V (7%) and CCSD(T) (5%) met our marks. The highest step of one atom's removal didn't predict the measured activation energies of eight whole etches of Si and SiO₂, and missed our mark. Three of those, all by halogens or their atoms, had a stage for which no path to a stable product was found, and the other five were off by 0.8 eV on average (about 80%). These checks, and any counts of repeated searches, are from calculations in our DFT code, another code. The quickest 26 of 28 steps that were searched afresh in both codes had the same sort of outcome, though in one a search found only a part of the path. Their r²SCAN+rVV10 barriers and other energies differed by a mean 0.018 eV (under 2%), and by at most 0.05 eV but for two reaction energies (0.13 and 0.28 eV), whose searches probably found different products. The other 2 weren't compared. RPBE has no dispersion term, so can put a state that dispersion binds, as it does a large adsorbed molecule, far too high. The methods' agreement is therefore also counted without it."}], "members": [{"member": "Ge(100)-(2×1), with one H on each dimer atom; site 1; (*Ge)₂(*GeH)Ge(OH); bond to *Ge (a back bond)", "note": "Its own record lists a doubt.", "r²SCAN+rVV10": 0.68, "HSE06-D3(BJ)": 0.94, "rev-vdW-DF2": 0.7, "RPBE": 1.7, "ωB97M-V on a cluster": 1.02}, {"member": "Ge(100)-(2×1), with one H on each dimer atom; site 1; (*Ge)₂(*GeH)Ge(OH); bond to *GeH (a dimer bond)", "note": "Only a part of the step has a saddle."}, {"member": "Ge(110), with one H on each top Ge atom; site 1; (*Ge)(*GeH)₂Ge(OH); bond to *Ge (a back bond)", "note": "Only a later part of the step has a saddle."}, {"member": "Ge(110), with one H on each top Ge atom; site 1; (*Ge)(*GeH)₂Ge(OH); bond to *GeH (a chain bond)", "r²SCAN+rVV10": 1.07, "HSE06-D3(BJ)": 1.3, "rev-vdW-DF2": 1.11, "RPBE": 2.09, "ωB97M-V on a cluster": 1.39}, {"member": "Ge(111), with one H on each top Ge atom; site 1; (*Ge)₃Ge(OH); bond to *Ge (a back bond)", "r²SCAN+rVV10": 1.52, "HSE06-D3(BJ)": 1.79, "rev-vdW-DF2": 1.53, "RPBE": 2.64, "ωB97M-V on a cluster": 1.89}, {"member": "Si(100)-(2×1), with one H on each dimer atom; site 1; (*Si)₂(*SiH)Si(OH); bond to *Si (a back bond)", "note": "Only a later part of the step has a saddle."}, {"member": "Si(110), with one H on each top Si atom; site 1; (*Si)(*SiH)₂Si(OH); bond to *Si (a back bond)", "note": "Only a later part of the step has a saddle."}, {"member": "Si(110), with one H on each top Si atom; site 1; (*Si)(*SiH)₂Si(OH); bond to *SiH (a chain bond)", "r²SCAN+rVV10": 1.25, "CCSD(T) on a cluster": 1.73, "HSE06-D3(BJ)": 1.53, "rev-vdW-DF2": 1.22, "RPBE": 2.18, "ωB97M-V on a cluster": 1.6}, {"member": "Si(111), with one H on each top Si atom; site 1; (*Si)₃Si(OH); bond to *Si (a back bond)", "note": "Only a part of the step has a saddle."}, {"member": "amorphous SiO₂ with 4.1 OH per nm²; site 1; (*O)₃Si(OH); bond to *O (a back bond)", "note": "Only a part of the step has a saddle."}, {"member": "α-cristobalite SiO₂(101) with 4.9 single silanols per nm²; site 1; (*O)₃Si(OH); bond to *O (a back bond)", "r²SCAN+rVV10": -0.34, "CCSD(T) on a cluster": 0.02, "HSE06-D3(BJ)": -0.15, "rev-vdW-DF2": -0.22, "RPBE": 0.9, "ωB97M-V on a cluster": -0.09}, {"member": "β-Si₃N₄(0001) with 6.0 NH₂ and 6.0 NH per nm²; site 1; (*N)₂(*NH)Si(OH); bond to *N (a back bond)", "note": "Its own record lists a doubt.", "r²SCAN+rVV10": 1.32, "CCSD(T) on a cluster": 1.62, "HSE06-D3(BJ)": 1.47, "rev-vdW-DF2": 1.36, "RPBE": 2.32, "ωB97M-V on a cluster": 1.55}, {"member": "β-Si₃N₄(0001) with 6.0 NH₂ and 6.0 NH per nm²; site 1; (*N)₂(*NH)Si(OH); bond to *NH (a back bond)", "note": "Its own record lists a doubt. The bond may stay as a dative one, so this is an addition across it. A proton is held on the way by the surface's own N, so the surface helps this path as a base or a relay would. The relay gives its proton to a neighbouring NH₂, which delivers one without the relay. The two intermediates are alike but for the numbering of that group's H atoms. ", "r²SCAN+rVV10": 0.96, "HSE06-D3(BJ)": 1.17, "rev-vdW-DF2": 0.98, "RPBE": 2.05}], "agreement": {"margin": 0.03, "all methods but RPBE and ωB97M-V on a cluster and CCSD(T) on a cluster": {"on_each_member's_sign": {"agree": 7, "disagree": 0}, "on_each_pair's_order": {"agree": 20, "disagree": 1}}, "all methods": {"on_each_member's_sign": {"agree": 6, "disagree": 1}, "on_each_pair's_order": {"agree": 20, "disagree": 1}}, "HSE06-D3(BJ) against r²SCAN+rVV10": {"on_each_member's_sign": {"agree": 7, "disagree": 0}, "on_each_pair's_order": {"agree": 20, "disagree": 1}, "mean_difference": 0.227, "mean_absolute_difference_as_percent_of_the_mean_size": 22.3, "mean_absolute_difference_in_changes_between_members_as_percent_of_their_mean_size": 8.4}, "rev-vdW-DF2 against r²SCAN+rVV10": {"on_each_member's_sign": {"agree": 7, "disagree": 0}, "on_each_pair's_order": {"agree": 21, "disagree": 0}, "mean_difference": 0.0314, "mean_absolute_difference_as_percent_of_the_mean_size": 3.9, "mean_absolute_difference_in_changes_between_members_as_percent_of_their_mean_size": 7.4}, "RPBE against r²SCAN+rVV10": {"on_each_member's_sign": {"agree": 6, "disagree": 1}, "on_each_pair's_order": {"agree": 21, "disagree": 0}, "mean_difference": 1.06, "mean_absolute_difference_as_percent_of_the_mean_size": 103.9, "mean_absolute_difference_in_changes_between_members_as_percent_of_their_mean_size": 17.3}, "ωB97M-V on a cluster against r²SCAN+rVV10": {"on_each_member's_sign": {"agree": 6, "disagree": 0}, "on_each_pair's_order": {"agree": 14, "disagree": 1}, "mean_difference": 0.31, "mean_absolute_difference_as_percent_of_the_mean_size": 30.1, "mean_absolute_difference_in_changes_between_members_as_percent_of_their_mean_size": 8.9}, "CCSD(T) on a cluster against r²SCAN+rVV10": {"on_each_member's_sign": {"agree": 2, "disagree": 0, "too_close_to_tell": 1}, "on_each_pair's_order": {"agree": 2, "disagree": 1}, "mean_difference": 0.38, "mean_absolute_difference_as_percent_of_the_mean_size": 39.2, "mean_absolute_difference_in_changes_between_members_as_percent_of_their_mean_size": 10.8}}}, {"quantity": "the adsorption energy, in eV", "methods_and_checks": [{"for": ["Ge(100)-(2×1), with one H on each dimer atom; site 1; (*Ge)₂(*GeH)Ge(OH); bond to *Ge (a back bond)", "Ge(100)-(2×1), with one H on each dimer atom; site 1; (*Ge)₂(*GeH)Ge(OH); bond to *GeH (a dimer bond)", "Ge(110), with one H on each top Ge atom; site 1; (*Ge)(*GeH)₂Ge(OH); bond to *Ge (a back bond)", "Ge(110), with one H on each top Ge atom; site 1; (*Ge)(*GeH)₂Ge(OH); bond to *GeH (a chain bond)", "Ge(111), with one H on each top Ge atom; site 1; (*Ge)₃Ge(OH); bond to *Ge (a back bond)", "Si(100)-(2×1), with one H on each dimer atom; site 1; (*Si)₂(*SiH)Si(OH); bond to *Si (a back bond)", "Si(110), with one H on each top Si atom; site 1; (*Si)(*SiH)₂Si(OH); bond to *Si (a back bond)", "Si(110), with one H on each top Si atom; site 1; (*Si)(*SiH)₂Si(OH); bond to *SiH (a chain bond)", "Si(111), with one H on each top Si atom; site 1; (*Si)₃Si(OH); bond to *Si (a back bond)", "amorphous SiO₂ with 4.1 OH per nm²; site 1; (*O)₃Si(OH); bond to *O (a back bond)", "α-cristobalite SiO₂(101) with 4.9 single silanols per nm²; site 1; (*O)₃Si(OH); bond to *O (a back bond)", "β-Si₃N₄(0001) with 6.0 NH₂ and 6.0 NH per nm²; site 1; (*N)₂(*NH)Si(OH); bond to *N (a back bond)"], "about": "Plane-wave PAW DFT on slabs in VASP 6.6.1, with no zero-point terms. A learned potential proposed the structures, r²SCAN+rVV10 converged them, and any other method is a single point on those. Where 17 saddles from the same search were set against experiments, mostly for small molecules on silicon and metals, r²SCAN+rVV10's energy from the gas was off by 0.38 eV on average (70% of their mean size), and too low in 16. Against seven measured activation energies of eliminations from silanes, halodisilanes and germanes in the gas, r²SCAN+rVV10 with zero-point terms was off by 0.18 eV on average (8%), and missed our mark on the changes between like reactions (0.28 eV off, or about 100% of their mean size). On those molecules ωB97M-V (7%) and CCSD(T) (5%) met our marks. The highest step of one atom's removal didn't predict the measured activation energies of eight whole etches of Si and SiO₂, and missed our mark. Three of those, all by halogens or their atoms, had a stage for which no path to a stable product was found, and the other five were off by 0.8 eV on average (about 80%). These checks, and any counts of repeated searches, are from calculations in our DFT code, another code. The quickest 26 of 28 steps that were searched afresh in both codes had the same sort of outcome, though in one a search found only a part of the path. Their r²SCAN+rVV10 barriers and other energies differed by a mean 0.018 eV (under 2%), and by at most 0.05 eV but for two reaction energies (0.13 and 0.28 eV), whose searches probably found different products. The other 2 weren't compared. RPBE has no dispersion term, so can put a state that dispersion binds, as it does a large adsorbed molecule, far too high. The methods' agreement is therefore also counted without it. A value “on a cluster” is a hybrid's on the slab, corrected to the named method on a cluster that is cut from it, and so isn't independent of that hybrid's."}, {"for": ["β-Si₃N₄(0001) with 6.0 NH₂ and 6.0 NH per nm²; site 1; (*N)₂(*NH)Si(OH); bond to *NH (a back bond)"], "about": "Plane-wave PAW DFT on slabs in VASP 6.6.1, with no zero-point terms. A learned potential proposed the structures, r²SCAN+rVV10 converged them, and any other method is a single point on those. Where 17 saddles from the same search were set against experiments, mostly for small molecules on silicon and metals, r²SCAN+rVV10's energy from the gas was off by 0.38 eV on average (70% of their mean size), and too low in 16. Against seven measured activation energies of eliminations from silanes, halodisilanes and germanes in the gas, r²SCAN+rVV10 with zero-point terms was off by 0.18 eV on average (8%), and missed our mark on the changes between like reactions (0.28 eV off, or about 100% of their mean size). On those molecules ωB97M-V (7%) and CCSD(T) (5%) met our marks. The highest step of one atom's removal didn't predict the measured activation energies of eight whole etches of Si and SiO₂, and missed our mark. Three of those, all by halogens or their atoms, had a stage for which no path to a stable product was found, and the other five were off by 0.8 eV on average (about 80%). These checks, and any counts of repeated searches, are from calculations in our DFT code, another code. The quickest 26 of 28 steps that were searched afresh in both codes had the same sort of outcome, though in one a search found only a part of the path. Their r²SCAN+rVV10 barriers and other energies differed by a mean 0.018 eV (under 2%), and by at most 0.05 eV but for two reaction energies (0.13 and 0.28 eV), whose searches probably found different products. The other 2 weren't compared. RPBE has no dispersion term, so can put a state that dispersion binds, as it does a large adsorbed molecule, far too high. The methods' agreement is therefore also counted without it."}], "members": [{"member": "Ge(100)-(2×1), with one H on each dimer atom; site 1; (*Ge)₂(*GeH)Ge(OH); bond to *Ge (a back bond)", "note": "Its own record lists a doubt.", "r²SCAN+rVV10": -1.09, "HSE06-D3(BJ)": -1.04, "rev-vdW-DF2": -1.02, "RPBE": -0.27, "ωB97M-V on a cluster": -0.98}, {"member": "Ge(100)-(2×1), with one H on each dimer atom; site 1; (*Ge)₂(*GeH)Ge(OH); bond to *GeH (a dimer bond)", "note": "Its own record lists a doubt.", "r²SCAN+rVV10": -1.02, "HSE06-D3(BJ)": -0.96, "rev-vdW-DF2": -0.96, "RPBE": -0.27, "ωB97M-V on a cluster": -0.91}, {"member": "Ge(110), with one H on each top Ge atom; site 1; (*Ge)(*GeH)₂Ge(OH); bond to *Ge (a back bond)", "note": "Its own record lists a doubt. Its path starts with one bond already parted, for which no saddle was located.", "r²SCAN+rVV10": -0.9, "HSE06-D3(BJ)": -0.85, "rev-vdW-DF2": -0.85, "RPBE": -0.34, "ωB97M-V on a cluster": -0.79}, {"member": "Ge(110), with one H on each top Ge atom; site 1; (*Ge)(*GeH)₂Ge(OH); bond to *GeH (a chain bond)", "r²SCAN+rVV10": -0.89, "HSE06-D3(BJ)": -0.84, "rev-vdW-DF2": -0.83, "RPBE": -0.33, "ωB97M-V on a cluster": -0.77}, {"member": "Ge(111), with one H on each top Ge atom; site 1; (*Ge)₃Ge(OH); bond to *Ge (a back bond)", "r²SCAN+rVV10": -0.92, "HSE06-D3(BJ)": -0.89, "rev-vdW-DF2": -0.87, "RPBE": -0.35, "ωB97M-V on a cluster": -0.82}, {"member": "Si(100)-(2×1), with one H on each dimer atom; site 1; (*Si)₂(*SiH)Si(OH); bond to *Si (a back bond)", "note": "Its own record lists a doubt. Its path starts with one bond already parted, for which no saddle was located.", "r²SCAN+rVV10": -1.1, "HSE06-D3(BJ)": -1.03, "rev-vdW-DF2": -1.04, "RPBE": -0.28, "ωB97M-V on a cluster": -0.95}, {"member": "Si(110), with one H on each top Si atom; site 1; (*Si)(*SiH)₂Si(OH); bond to *Si (a back bond)", "note": "Its own record lists a doubt. Its path starts with one bond already parted, for which no saddle was located.", "r²SCAN+rVV10": -0.94, "CCSD(T) on a cluster": -0.79, "HSE06-D3(BJ)": -0.88, "rev-vdW-DF2": -0.89, "RPBE": -0.39, "ωB97M-V on a cluster": -0.81}, {"member": "Si(110), with one H on each top Si atom; site 1; (*Si)(*SiH)₂Si(OH); bond to *SiH (a chain bond)", "r²SCAN+rVV10": -0.96, "CCSD(T) on a cluster": -0.81, "HSE06-D3(BJ)": -0.92, "rev-vdW-DF2": -0.92, "RPBE": -0.43, "ωB97M-V on a cluster": -0.84}, {"member": "Si(111), with one H on each top Si atom; site 1; (*Si)₃Si(OH); bond to *Si (a back bond)", "note": "Its own record lists a doubt.", "r²SCAN+rVV10": -1.0, "CCSD(T) on a cluster": -0.87, "HSE06-D3(BJ)": -0.97, "rev-vdW-DF2": -0.97, "RPBE": -0.48, "ωB97M-V on a cluster": -0.89}, {"member": "amorphous SiO₂ with 4.1 OH per nm²; site 1; (*O)₃Si(OH); bond to *O (a back bond)", "note": "Its own record lists a doubt.", "r²SCAN+rVV10": -1.59, "CCSD(T) on a cluster": -1.48, "HSE06-D3(BJ)": -1.57, "rev-vdW-DF2": -1.57, "RPBE": -0.97, "ωB97M-V on a cluster": -1.5}, {"member": "α-cristobalite SiO₂(101) with 4.9 single silanols per nm²; site 1; (*O)₃Si(OH); bond to *O (a back bond)", "r²SCAN+rVV10": -1.36, "CCSD(T) on a cluster": -1.2, "HSE06-D3(BJ)": -1.27, "rev-vdW-DF2": -1.27, "RPBE": -0.58, "ωB97M-V on a cluster": -1.23}, {"member": "β-Si₃N₄(0001) with 6.0 NH₂ and 6.0 NH per nm²; site 1; (*N)₂(*NH)Si(OH); bond to *N (a back bond)", "note": "Its own record lists a doubt.", "r²SCAN+rVV10": -0.96, "CCSD(T) on a cluster": -0.85, "HSE06-D3(BJ)": -0.93, "rev-vdW-DF2": -0.91, "RPBE": -0.36, "ωB97M-V on a cluster": -0.87}, {"member": "β-Si₃N₄(0001) with 6.0 NH₂ and 6.0 NH per nm²; site 1; (*N)₂(*NH)Si(OH); bond to *NH (a back bond)", "note": "Its own record lists a doubt. The bond may stay as a dative one, so this is an addition across it.", "r²SCAN+rVV10": -0.96, "HSE06-D3(BJ)": -0.91, "rev-vdW-DF2": -0.87, "RPBE": -0.31}], "agreement": {"margin": 0.03, "all methods but RPBE and ωB97M-V on a cluster and CCSD(T) on a cluster": {"on_each_member's_sign": {"agree": 13, "disagree": 0}, "on_each_pair's_order": {"agree": 61, "disagree": 0, "too_close_to_tell": 17}}, "all methods": {"on_each_member's_sign": {"agree": 13, "disagree": 0}, "on_each_pair's_order": {"agree": 32, "disagree": 24, "too_close_to_tell": 22}}, "HSE06-D3(BJ) against r²SCAN+rVV10": {"on_each_member's_sign": {"agree": 13, "disagree": 0}, "on_each_pair's_order": {"agree": 62, "disagree": 0, "too_close_to_tell": 16}, "mean_difference": 0.0485, "mean_absolute_difference_as_percent_of_the_mean_size": 4.6, "mean_absolute_difference_in_changes_between_members_as_percent_of_their_mean_size": 10.9}, "rev-vdW-DF2 against r²SCAN+rVV10": {"on_each_member's_sign": {"agree": 13, "disagree": 0}, "on_each_pair's_order": {"agree": 64, "disagree": 0, "too_close_to_tell": 14}, "mean_difference": 0.0554, "mean_absolute_difference_as_percent_of_the_mean_size": 5.3, "mean_absolute_difference_in_changes_between_members_as_percent_of_their_mean_size": 11.5}, "RPBE against r²SCAN+rVV10": {"on_each_member's_sign": {"agree": 13, "disagree": 0}, "on_each_pair's_order": {"agree": 35, "disagree": 23, "too_close_to_tell": 20}, "mean_difference": 0.641, "mean_absolute_difference_as_percent_of_the_mean_size": 60.8, "mean_absolute_difference_in_changes_between_members_as_percent_of_their_mean_size": 63.5}, "ωB97M-V on a cluster against r²SCAN+rVV10": {"on_each_member's_sign": {"agree": 12, "disagree": 0}, "on_each_pair's_order": {"agree": 54, "disagree": 0, "too_close_to_tell": 12}, "mean_difference": 0.114, "mean_absolute_difference_as_percent_of_the_mean_size": 10.8, "mean_absolute_difference_in_changes_between_members_as_percent_of_their_mean_size": 9.3}, "CCSD(T) on a cluster against r²SCAN+rVV10": {"on_each_member's_sign": {"agree": 6, "disagree": 0}, "on_each_pair's_order": {"agree": 11, "disagree": 0, "too_close_to_tell": 4}, "mean_difference": 0.135, "mean_absolute_difference_as_percent_of_the_mean_size": 11.9, "mean_absolute_difference_in_changes_between_members_as_percent_of_their_mean_size": 8.7}}}, {"quantity": "the reaction energy, in eV", "methods_and_checks": [{"for": ["Ge(100)-(2×1), with one H on each dimer atom; site 1; (*Ge)₂(*GeH)Ge(OH); bond to *Ge (a back bond)", "Ge(100)-(2×1), with one H on each dimer atom; site 1; (*Ge)₂(*GeH)Ge(OH); bond to *GeH (a dimer bond)", "Ge(110), with one H on each top Ge atom; site 1; (*Ge)(*GeH)₂Ge(OH); bond to *Ge (a back bond)", "Ge(110), with one H on each top Ge atom; site 1; (*Ge)(*GeH)₂Ge(OH); bond to *GeH (a chain bond)", "Ge(111), with one H on each top Ge atom; site 1; (*Ge)₃Ge(OH); bond to *Ge (a back bond)", "Si(100)-(2×1), with one H on each dimer atom; site 1; (*Si)₂(*SiH)Si(OH); bond to *Si (a back bond)", "Si(110), with one H on each top Si atom; site 1; (*Si)(*SiH)₂Si(OH); bond to *Si (a back bond)", "Si(110), with one H on each top Si atom; site 1; (*Si)(*SiH)₂Si(OH); bond to *SiH (a chain bond)", "Si(111), with one H on each top Si atom; site 1; (*Si)₃Si(OH); bond to *Si (a back bond)", "amorphous SiO₂ with 4.1 OH per nm²; site 1; (*O)₃Si(OH); bond to *O (a back bond)", "α-cristobalite SiO₂(101) with 4.9 single silanols per nm²; site 1; (*O)₃Si(OH); bond to *O (a back bond)", "β-Si₃N₄(0001) with 6.0 NH₂ and 6.0 NH per nm²; site 1; (*N)₂(*NH)Si(OH); bond to *N (a back bond)"], "about": "Plane-wave PAW DFT on slabs in VASP 6.6.1, with no zero-point terms. A learned potential proposed the structures, r²SCAN+rVV10 converged them, and any other method is a single point on those. Where 17 saddles from the same search were set against experiments, mostly for small molecules on silicon and metals, r²SCAN+rVV10's energy from the gas was off by 0.38 eV on average (70% of their mean size), and too low in 16. Against seven measured activation energies of eliminations from silanes, halodisilanes and germanes in the gas, r²SCAN+rVV10 with zero-point terms was off by 0.18 eV on average (8%), and missed our mark on the changes between like reactions (0.28 eV off, or about 100% of their mean size). On those molecules ωB97M-V (7%) and CCSD(T) (5%) met our marks. The highest step of one atom's removal didn't predict the measured activation energies of eight whole etches of Si and SiO₂, and missed our mark. Three of those, all by halogens or their atoms, had a stage for which no path to a stable product was found, and the other five were off by 0.8 eV on average (about 80%). These checks, and any counts of repeated searches, are from calculations in our DFT code, another code. The quickest 26 of 28 steps that were searched afresh in both codes had the same sort of outcome, though in one a search found only a part of the path. Their r²SCAN+rVV10 barriers and other energies differed by a mean 0.018 eV (under 2%), and by at most 0.05 eV but for two reaction energies (0.13 and 0.28 eV), whose searches probably found different products. The other 2 weren't compared. RPBE has no dispersion term, so can put a state that dispersion binds, as it does a large adsorbed molecule, far too high. The methods' agreement is therefore also counted without it. A value “on a cluster” is a hybrid's on the slab, corrected to the named method on a cluster that is cut from it, and so isn't independent of that hybrid's."}, {"for": ["β-Si₃N₄(0001) with 6.0 NH₂ and 6.0 NH per nm²; site 1; (*N)₂(*NH)Si(OH); bond to *NH (a back bond)"], "about": "Plane-wave PAW DFT on slabs in VASP 6.6.1, with no zero-point terms. A learned potential proposed the structures, r²SCAN+rVV10 converged them, and any other method is a single point on those. Where 17 saddles from the same search were set against experiments, mostly for small molecules on silicon and metals, r²SCAN+rVV10's energy from the gas was off by 0.38 eV on average (70% of their mean size), and too low in 16. Against seven measured activation energies of eliminations from silanes, halodisilanes and germanes in the gas, r²SCAN+rVV10 with zero-point terms was off by 0.18 eV on average (8%), and missed our mark on the changes between like reactions (0.28 eV off, or about 100% of their mean size). On those molecules ωB97M-V (7%) and CCSD(T) (5%) met our marks. The highest step of one atom's removal didn't predict the measured activation energies of eight whole etches of Si and SiO₂, and missed our mark. Three of those, all by halogens or their atoms, had a stage for which no path to a stable product was found, and the other five were off by 0.8 eV on average (about 80%). These checks, and any counts of repeated searches, are from calculations in our DFT code, another code. The quickest 26 of 28 steps that were searched afresh in both codes had the same sort of outcome, though in one a search found only a part of the path. Their r²SCAN+rVV10 barriers and other energies differed by a mean 0.018 eV (under 2%), and by at most 0.05 eV but for two reaction energies (0.13 and 0.28 eV), whose searches probably found different products. The other 2 weren't compared. RPBE has no dispersion term, so can put a state that dispersion binds, as it does a large adsorbed molecule, far too high. The methods' agreement is therefore also counted without it."}], "members": [{"member": "Ge(100)-(2×1), with one H on each dimer atom; site 1; (*Ge)₂(*GeH)Ge(OH); bond to *Ge (a back bond)", "note": "Its own record lists a doubt.", "r²SCAN+rVV10": 0.36, "HSE06-D3(BJ)": 0.54, "rev-vdW-DF2": 0.43, "RPBE": 0.85, "ωB97M-V on a cluster": 0.45}, {"member": "Ge(100)-(2×1), with one H on each dimer atom; site 1; (*Ge)₂(*GeH)Ge(OH); bond to *GeH (a dimer bond)", "note": "Its own record lists a doubt.", "r²SCAN+rVV10": -0.27, "HSE06-D3(BJ)": -0.15, "rev-vdW-DF2": -0.16, "RPBE": 0.33, "ωB97M-V on a cluster": -0.29}, {"member": "Ge(110), with one H on each top Ge atom; site 1; (*Ge)(*GeH)₂Ge(OH); bond to *Ge (a back bond)", "note": "Its own record lists a doubt.", "r²SCAN+rVV10": 0.3, "HSE06-D3(BJ)": 0.46, "rev-vdW-DF2": 0.31, "RPBE": 0.55, "ωB97M-V on a cluster": 0.34}, {"member": "Ge(110), with one H on each top Ge atom; site 1; (*Ge)(*GeH)₂Ge(OH); bond to *GeH (a chain bond)", "r²SCAN+rVV10": 0.88, "HSE06-D3(BJ)": 1.03, "rev-vdW-DF2": 0.98, "RPBE": 1.57, "ωB97M-V on a cluster": 0.93}, {"member": "Ge(111), with one H on each top Ge atom; site 1; (*Ge)₃Ge(OH); bond to *Ge (a back bond)", "note": "It's to the lowest product found, which is at another bond or site than the path. The path's own is +0.67 eV in r²SCAN+rVV10.", "r²SCAN+rVV10": 0.6, "HSE06-D3(BJ)": 0.77, "rev-vdW-DF2": 0.68, "RPBE": 1.17}, {"member": "Si(100)-(2×1), with one H on each dimer atom; site 1; (*Si)₂(*SiH)Si(OH); bond to *Si (a back bond)", "note": "Its own record lists a doubt.", "r²SCAN+rVV10": -0.43, "HSE06-D3(BJ)": -0.25, "rev-vdW-DF2": -0.32, "RPBE": 0.16, "ωB97M-V on a cluster": -0.41}, {"member": "Si(110), with one H on each top Si atom; site 1; (*Si)(*SiH)₂Si(OH); bond to *Si (a back bond)", "note": "Its own record lists a doubt.", "r²SCAN+rVV10": -0.53, "CCSD(T) on a cluster": -0.46, "HSE06-D3(BJ)": -0.33, "rev-vdW-DF2": -0.44, "RPBE": -0.15, "ωB97M-V on a cluster": -0.54}, {"member": "Si(110), with one H on each top Si atom; site 1; (*Si)(*SiH)₂Si(OH); bond to *SiH (a chain bond)", "note": "It's to the lowest product found. The path's own is +0.22 eV in r²SCAN+rVV10.", "r²SCAN+rVV10": 0.1, "HSE06-D3(BJ)": 0.23, "rev-vdW-DF2": 0.21, "RPBE": 0.83}, {"member": "Si(111), with one H on each top Si atom; site 1; (*Si)₃Si(OH); bond to *Si (a back bond)", "note": "Its own record lists a doubt.", "r²SCAN+rVV10": -0.19, "CCSD(T) on a cluster": -0.13, "HSE06-D3(BJ)": -0.03, "rev-vdW-DF2": -0.1, "RPBE": 0.46, "ωB97M-V on a cluster": -0.23}, {"member": "amorphous SiO₂ with 4.1 OH per nm²; site 1; (*O)₃Si(OH); bond to *O (a back bond)", "note": "Its own record lists a doubt. It's to the lowest product found, which is at another bond or site than the path. The path's own is +0.11 eV in r²SCAN+rVV10.", "r²SCAN+rVV10": -1.29, "HSE06-D3(BJ)": -1.27, "rev-vdW-DF2": -1.22, "RPBE": -1.04}, {"member": "α-cristobalite SiO₂(101) with 4.9 single silanols per nm²; site 1; (*O)₃Si(OH); bond to *O (a back bond)", "note": "It's to the lowest product found, which is at another bond or site than the path. The path's own is +0.11 eV in r²SCAN+rVV10.", "r²SCAN+rVV10": -0.16, "HSE06-D3(BJ)": -0.05, "rev-vdW-DF2": -0.07, "RPBE": 0.32}, {"member": "β-Si₃N₄(0001) with 6.0 NH₂ and 6.0 NH per nm²; site 1; (*N)₂(*NH)Si(OH); bond to *N (a back bond)", "note": "Its own record lists a doubt. It's to the lowest product found, which is at another bond or site than the path. The path's own is +0.88 eV in r²SCAN+rVV10.", "r²SCAN+rVV10": 0.03, "HSE06-D3(BJ)": 0.2, "rev-vdW-DF2": 0.14, "RPBE": 0.53}, {"member": "β-Si₃N₄(0001) with 6.0 NH₂ and 6.0 NH per nm²; site 1; (*N)₂(*NH)Si(OH); bond to *NH (a back bond)", "note": "Its own record lists a doubt. The bond may stay as a dative one, so this is an addition across it. It's to the lowest product found. The path's own is +1.16 eV in r²SCAN+rVV10.", "r²SCAN+rVV10": 0.96, "HSE06-D3(BJ)": 1.08, "rev-vdW-DF2": 0.98, "RPBE": 1.73}], "agreement": {"margin": 0.03, "all methods but RPBE and ωB97M-V on a cluster and CCSD(T) on a cluster": {"on_each_member's_sign": {"agree": 11, "disagree": 0, "too_close_to_tell": 2}, "on_each_pair's_order": {"agree": 75, "disagree": 0, "too_close_to_tell": 3}}, "all methods": {"on_each_member's_sign": {"agree": 8, "disagree": 4, "too_close_to_tell": 1}, "on_each_pair's_order": {"agree": 71, "disagree": 1, "too_close_to_tell": 6}}, "HSE06-D3(BJ) against r²SCAN+rVV10": {"on_each_member's_sign": {"agree": 11, "disagree": 0, "too_close_to_tell": 2}, "on_each_pair's_order": {"agree": 76, "disagree": 0, "too_close_to_tell": 2}, "mean_difference": 0.144, "mean_absolute_difference_as_percent_of_the_mean_size": 30.7, "mean_absolute_difference_in_changes_between_members_as_percent_of_their_mean_size": 6.9}, "rev-vdW-DF2 against r²SCAN+rVV10": {"on_each_member's_sign": {"agree": 12, "disagree": 0, "too_close_to_tell": 1}, "on_each_pair's_order": {"agree": 76, "disagree": 0, "too_close_to_tell": 2}, "mean_difference": 0.0815, "mean_absolute_difference_as_percent_of_the_mean_size": 17.4, "mean_absolute_difference_in_changes_between_members_as_percent_of_their_mean_size": 4.9}, "RPBE against r²SCAN+rVV10": {"on_each_member's_sign": {"agree": 8, "disagree": 4, "too_close_to_tell": 1}, "on_each_pair's_order": {"agree": 73, "disagree": 1, "too_close_to_tell": 4}, "mean_difference": 0.535, "mean_absolute_difference_as_percent_of_the_mean_size": 113.9, "mean_absolute_difference_in_changes_between_members_as_percent_of_their_mean_size": 27.3}, "ωB97M-V on a cluster against r²SCAN+rVV10": {"on_each_member's_sign": {"agree": 7, "disagree": 0}, "on_each_pair's_order": {"agree": 21, "disagree": 0}, "mean_difference": 0.0186, "mean_absolute_difference_as_percent_of_the_mean_size": 9.1, "mean_absolute_difference_in_changes_between_members_as_percent_of_their_mean_size": 9.1}, "CCSD(T) on a cluster against r²SCAN+rVV10": {"on_each_member's_sign": {"agree": 2, "disagree": 0}, "on_each_pair's_order": {"agree": 1, "disagree": 0}, "mean_difference": 0.065, "mean_absolute_difference_as_percent_of_the_mean_size": 18.1, "mean_absolute_difference_in_changes_between_members_as_percent_of_their_mean_size": 2.9}}}]}